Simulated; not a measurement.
{"formula": "Tb2Co(SO4)2(TeO3)2", "space_group": "P-1", "property": "phonon spectrum", "method": {"name": "harmonic phonons by finite displacements in r²SCAN+U", "program": "Our DFT code for the forces and phonopy 4.13 for the interpolation, with our own scripts for the force constants and sums", "known_error": "In our tests of r²SCAN on magnetic insulators, mostly with a U, the highest optical frequency at Γ, without any longitudinal shift, was typically 1% from the measured one and at worst 35% (17 crystals), and the entropy, which lacks the spins' part, up to 22% too low (4)."}, "notes": ["The force constants are from frozen waves at 8 distinct wavevectors, on a superlattice that is at least 10 Å across.", "The LO–TO splitting is from Born charges and ε∞ found by perturbation theory in our DFT code with PBEsol+U, on the crystal as relaxed in PBEsol+U, with a U of 3.32 eV on Co, so the longitudinal modes and the highest frequency are less sure than the rest.", "The optical frequencies at Γ are without the shift of the longitudinal modes.", "The sums over the modes are given whether or not the crystal survives to each temperature, and leave out anharmonicity, thermal expansion and the spins' part.", "The sums also lack the part of the 4f electrons that are held in the core.", "An instability between the calculated wavevectors could be missed, as could a weak one to a uniform strain.", "The Debye temperature is that of a Debye spectrum with the same mean frequency, and can lie far from the usual one, which rests on the sound waves.", "The dispersion's lines are in the reciprocal axes of the conventional cell, and run from Γ up to the wave that doubles the primitive cell. A point with * is interpolated, which is least sure for the lowest branches, and can make a real mode imaginary. At ζ = 0 the longitudinal modes have their shift for that direction.", "Wavevectors q are in the reciprocal axes of the conventional cell.", "Our tests of these vibrations against measurement had no crystal with a partly filled 4f shell in the core.", "The values leave out spin–orbit coupling.", "The remaining notes are on the crystal's structure and ground state.", "Tb is calculated as trivalent, with its 4f electrons held in the core, so their moment and levels are left out. Its PAW file is pslibrary's, regenerated with an added f projector that was set by agreement with VASP.", "Tb's filled 4f level can really lie above the anions' bands, and narrow the gap greatly.", "VASP's runs for spin–orbit coupling didn't start from the ground state's filling of the orbitals, and with a U they may have ended in others.", "In our tests on oxides, the gap in r²SCAN with a U missed measured ones by 0.5 eV on average, and was about as often too wide as too narrow.", "The ground state's values with spin–orbit coupling are our DFT code's without it, plus the changes that VASP finds in r²SCAN+U, since our DFT code can't add it with our PAW files that hold 4f electrons in the core.", "r²SCAN+U can choose the wrong magnetic order, or give one to a crystal that really has none."], "caution": "The crystal's structure or ground state is in some doubt; see the notes after the results.", "values": {"has_imaginary_modes": false, "highest_frequency_cm-1": 1222, "optical_frequencies_at_gamma_cm-1": [65, 86, 94, 99, 103, 117, 126, 135, 137, 143, 154, 161, 164, 166, 172, 172, 187, 187, 194, 194, 204, 220, 227, 229, 246, 249, 268, 269, 295, 313, 369, 377, 413, 417, 425, 434, 458, 475, 484, 484, 586, 593, 598, 600, 635, 646, 659, 660, 700, 711, 765, 778, 995, 1009, 1061, 1092, 1133, 1138, 1149, 1162], "highest_longitudinal_frequency_at_gamma_cm-1": 1221, "frequencies_at_zone_boundary_cm-1": {"q = (0, 1/2, 0)": [26, 47, 60, 67, 84, 88, 94, 107, 113, 126, 131, 135, 143, 148, 158, 163, 170, 173, 180, 186, 189, 195, 197, 207, 213, 220, 243, 250, 255, 262, 272, 318, 322, 358, 399, 408, 415, 425, 433, 462, 476, 485, 487, 593, 594, 600, 600, 646, 653, 659, 668, 710, 724, 762, 782, 1002, 1007, 1086, 1092, 1131, 1138, 1150, 1180], "q = (0, 1/2, 1/2)": [39, 48, 55, 80, 86, 91, 95, 110, 114, 128, 130, 139, 141, 148, 150, 162, 163, 177, 183, 187, 188, 192, 199, 221, 221, 229, 238, 239, 248, 263, 277, 303, 319, 370, 377, 413, 415, 423, 442, 452, 483, 484, 500, 586, 596, 601, 604, 637, 648, 663, 666, 702, 712, 778, 780, 995, 1009, 1062, 1095, 1136, 1141, 1146, 1222], "q = (0, 0, 1/2)": [52, 54, 57, 71, 72, 87, 105, 106, 117, 121, 125, 137, 145, 146, 152, 157, 171, 175, 183, 187, 193, 197, 202, 206, 219, 221, 229, 253, 258, 264, 277, 313, 319, 359, 395, 412, 417, 425, 434, 469, 479, 484, 487, 591, 594, 595, 599, 648, 653, 661, 668, 707, 710, 769, 787, 1002, 1007, 1082, 1090, 1134, 1141, 1158, 1184], "q = (1/2, 0, 0)": [56, 64, 69, 79, 90, 103, 109, 110, 115, 121, 132, 132, 135, 143, 157, 164, 168, 171, 183, 187, 191, 203, 206, 217, 219, 221, 246, 248, 254, 273, 278, 286, 312, 367, 400, 405, 422, 429, 434, 453, 463, 485, 499, 594, 595, 597, 600, 657, 660, 661, 671, 690, 753, 765, 773, 996, 1006, 1060, 1094, 1138, 1139, 1169, 1191], "q = (1/2, 1/2, 1/2)": [57, 68, 69, 78, 94, 99, 100, 114, 116, 119, 130, 132, 139, 141, 148, 171, 171, 179, 180, 181, 194, 196, 204, 212, 222, 224, 247, 255, 257, 263, 279, 283, 317, 366, 401, 415, 424, 428, 429, 455, 459, 485, 503, 591, 596, 596, 598, 653, 654, 662, 673, 690, 753, 765, 771, 995, 1007, 1060, 1095, 1135, 1140, 1179, 1182], "q = (1/2, 1/2, 0)": [65, 73, 76, 77, 94, 98, 100, 107, 110, 121, 132, 134, 135, 147, 148, 162, 167, 177, 178, 182, 197, 205, 207, 210, 220, 224, 243, 259, 259, 266, 279, 281, 319, 378, 388, 403, 420, 428, 443, 457, 462, 487, 492, 590, 594, 596, 600, 650, 655, 663, 665, 711, 745, 765, 770, 998, 1004, 1063, 1084, 1133, 1151, 1174, 1182], "q = (1/2, 0, 1/2)": [65, 67, 71, 82, 86, 95, 97, 106, 113, 120, 127, 130, 140, 150, 154, 168, 170, 175, 179, 186, 196, 196, 202, 220, 221, 223, 242, 259, 262, 266, 275, 279, 318, 380, 390, 411, 418, 424, 437, 448, 468, 484, 501, 591, 593, 599, 600, 652, 656, 660, 664, 715, 746, 762, 773, 998, 1005, 1063, 1085, 1137, 1142, 1167, 1198]}, "dispersion_cm-1": {"(ζ, 0, 0)": {"ζ = 0": [0, 0, 0, 65, 86, 95, 99, 103, 117, 126, 135, 139, 143, 154, 161, 166, 170, 172, 175, 187, 189, 195, 200, 207, 223, 227, 229, 249, 263, 268, 288, 306, 313, 369, 378, 416, 417, 434, 435, 458, 483, 484, 493, 590, 593, 598, 600, 641, 646, 660, 664, 711, 741, 765, 778, 995, 1009, 1061, 1092, 1138, 1149, 1162, 1179], "ζ = 1/4*": [37, 40, 63, 83, 89, 92, 101, 106, 123, 124, 132, 133, 136, 145, 157, 162, 167, 176, 178, 189, 191, 194, 202, 206, 220, 226, 240, 261, 262, 269, 272, 296, 315, 369, 388, 410, 418, 433, 435, 458, 469, 484, 498, 591, 594, 597, 601, 646, 657, 661, 663, 702, 750, 762, 778, 995, 1007, 1060, 1094, 1139, 1145, 1163, 1185], "ζ = 1/2": [56, 64, 69, 79, 90, 103, 109, 110, 115, 121, 132, 132, 135, 143, 157, 164, 168, 171, 183, 187, 191, 203, 206, 217, 219, 221, 246, 248, 254, 273, 278, 286, 312, 367, 400, 405, 422, 429, 434, 453, 463, 485, 499, 594, 595, 597, 600, 657, 660, 661, 671, 690, 753, 765, 773, 996, 1006, 1060, 1094, 1138, 1139, 1169, 1191]}, "(0, ζ, 0)": {"ζ = 0": [0, 0, 0, 65, 86, 94, 99, 103, 117, 130, 135, 141, 143, 154, 162, 166, 166, 172, 172, 187, 187, 195, 195, 207, 227, 229, 230, 247, 255, 268, 272, 313, 328, 369, 387, 414, 417, 425, 434, 458, 476, 484, 485, 587, 593, 600, 604, 646, 653, 660, 665, 711, 725, 765, 778, 1001, 1009, 1081, 1092, 1134, 1138, 1149, 1179], "ζ = 1/4*": [19, 30, 49, 66, 75, 89, 99, 111, 117, 122, 129, 141, 148, 152, 157, 164, 168, 172, 177, 186, 189, 194, 197, 206, 222, 225, 234, 250, 254, 265, 273, 315, 325, 363, 393, 411, 418, 423, 435, 460, 476, 484, 486, 590, 594, 599, 603, 646, 653, 659, 667, 710, 725, 763, 780, 1002, 1008, 1083, 1092, 1132, 1138, 1149, 1180], "ζ = 1/2": [26, 47, 60, 67, 84, 88, 94, 107, 113, 126, 131, 135, 143, 148, 158, 163, 170, 173, 180, 186, 189, 195, 197, 207, 213, 220, 243, 250, 255, 262, 272, 318, 322, 358, 399, 408, 415, 425, 433, 462, 476, 485, 487, 593, 594, 600, 600, 646, 653, 659, 668, 710, 724, 762, 782, 1002, 1007, 1086, 1092, 1131, 1138, 1150, 1180]}, "(0, 0, ζ)": {"ζ = 0": [0, 0, 0, 65, 86, 94, 99, 105, 117, 126, 135, 138, 143, 154, 163, 165, 166, 172, 177, 187, 192, 195, 197, 219, 221, 227, 229, 247, 254, 268, 271, 313, 316, 369, 386, 413, 417, 425, 434, 458, 484, 484, 492, 587, 593, 598, 600, 646, 654, 660, 663, 709, 711, 778, 780, 1000, 1009, 1079, 1092, 1137, 1138, 1149, 1187], "ζ = 1/4*": [30, 33, 44, 64, 87, 89, 96, 112, 119, 121, 125, 138, 142, 153, 158, 161, 168, 171, 184, 188, 190, 195, 203, 212, 216, 226, 230, 252, 255, 266, 274, 312, 319, 363, 391, 413, 418, 424, 435, 462, 482, 486, 489, 589, 594, 597, 600, 648, 654, 660, 666, 708, 711, 772, 785, 1001, 1008, 1080, 1091, 1135, 1140, 1153, 1186], "ζ = 1/2": [52, 54, 57, 71, 72, 87, 105, 106, 117, 121, 125, 137, 145, 146, 152, 157, 171, 175, 183, 187, 193, 197, 202, 206, 219, 221, 229, 253, 258, 264, 277, 313, 319, 359, 395, 412, 417, 425, 434, 469, 479, 484, 487, 591, 594, 595, 599, 648, 653, 661, 668, 707, 710, 769, 787, 1002, 1007, 1082, 1090, 1134, 1141, 1158, 1184]}}, "density_of_states": {"bin_width_cm-1": 100, "percent_of_modes": [10, 25, 15, 5, 13, 6, 8, 6, 0, 1, 5, 6, 0]}, "mean_frequency_cm-1": 425, "mean_frequency_by_element_cm-1": {"Tb": 133, "Co": 215, "Te": 187, "S": 687, "O": 478}, "debye_temperature_of_the_mean_frequency_K": 814, "widest_gap_cm-1": 208, "branch_groups": [{"branches": 33, "range_cm-1": [0, 330], "kinetic_energy_percent": {"O": 52, "Tb": 18, "Te": 16}}, {"branches": 10, "range_cm-1": [358, 511], "kinetic_energy_percent": {"O": 94}}, {"branches": 4, "range_cm-1": [586, 606], "kinetic_energy_percent": {"O": 78, "S": 22}}, {"branches": 8, "range_cm-1": [635, 787], "kinetic_energy_percent": {"O": 88}}, {"branches": 2, "range_cm-1": [995, 1009], "kinetic_energy_percent": {"O": 96}}, {"branches": 2, "range_cm-1": [1059, 1104], "kinetic_energy_percent": {"O": 62, "S": 38}}, {"branches": 4, "range_cm-1": [1131, 1222], "kinetic_energy_percent": {"O": 56, "S": 44}}], "zero_point_energy_meV_per_atom": 79.0, "vibrational_free_energy_meV_per_atom": {"50 K": 79, "100 K": 77, "200 K": 66, "298 K": 49, "600 K": -38, "1000 K": -206}, "vibrational_entropy_J_per_K_mol_atoms": {"50 K": 1.8, "100 K": 5.9, "200 K": 13.8, "298 K": 20.2, "600 K": 34.2, "1000 K": 46.0}, "isochoric_heat_capacity_J_per_K_mol_atoms": {"50 K": 3.6, "100 K": 8.5, "200 K": 14.3, "298 K": 17.6, "600 K": 22.2, "1000 K": 23.8}, "isochoric_specific_heat_at_298_K_J_per_g_K": 0.403, "mean_on_site_force_constant_N_per_m": {"Tb": 212, "Co": 191, "Te": 491, "S": 1232, "O": 303}, "rms_displacement_along_one_axis_at_298_K_Å": {"Tb": 0.08, "Co": 0.083, "Te": 0.084, "S": 0.084, "O": 0.109}, "rms_displacement_along_one_axis_at_0_K_Å": {"Tb": 0.032, "Co": 0.041, "Te": 0.034, "S": 0.042, "O": 0.061}, "rms_displacement_by_axis_at_298_K_Å": {"Tb": {"a": 0.083, "b": 0.078, "c": 0.08}, "Co": {"a": 0.083, "b": 0.088, "c": 0.08}, "Te": {"a": 0.078, "b": 0.086, "c": 0.081}, "S": {"a": 0.093, "b": 0.079, "c": 0.078}, "O": {"a": 0.114, "b": 0.109, "c": 0.105}}}, "structure": {"cell": {"a": 5.269, "b": 7.822, "c": 8.103, "alpha": 64.55, "beta": 72.84, "gamma": 85.87}, "sites": [["Tb", "2i", 0.0797, 0.251, 0.5181], ["Co", "1a", 0, 0, 0], ["Te", "2i", 0.4846, 0.727, 0.161], ["S", "2i", 0.2336, 0.7542, 0.7496], ["O", "2i", 0.0962, 0.593, 0.7558], ["O", "2i", 0.1288, 0.7745, 0.9292], ["O", "2i", 0.1785, 0.924, 0.5868], ["O", "2i", 0.2511, 0.5608, 0.3955], ["O", "2i", 0.2524, 0.9222, 0.1687], ["O", "2i", 0.2764, 0.1938, 0.7498], ["O", "2i", 0.4784, 0.2694, 0.2858]], "relaxed_in": "r²SCAN+U (U = 2.3 eV on Co)", "starting_structure": "a calculated one from the Materials Project"}, "ground_state": {"method": "r²SCAN+U", "program": "our DFT code", "energy_above_hull_meV_per_atom": 0, "magnetic_order_without_4f_moments": "ferromagnetic", "kind_of_order_is_decided_in_this_method": false}, "notes_on_the_results": {"notes": ["The zone's boundary is listed only where a wave doubles the cell. The softest mode there has 33% of its kinetic energy on Tb, 31% on O, 20% on Te and 10% on S, and moves the atoms mostly along a. O moves furthest.", "The forces are those of its calculated ferromagnetic order at 0 K.", "The remaining notes are on the crystal's structure and ground state.", "The magnetic order is undecided, since the lowest states are too close to rank with confidence.", "The gap depends on the order: in r²SCAN+U and on the same k-points, another state, with opposed spins and no net moment, has a gap that is 0.06 eV wider."]}, "run_times": {"this_property": ["Our DFT code, r²SCAN+U single point, 308 runs (spin-polarised): from 22 s (21 atoms, 64 k-points) to 4.2 min (42 atoms, 32 k-points) on 16 vCPUs, summing to 9.1 h.", "Our DFT code, PBEsol+U single point, 3 runs (21 atoms, spin-polarised): from 25 s (45 k-points) to 83 s (140 k-points) on 16 vCPUs (Intel Xeon), summing to 2.3 min.", "Our DFT code, PBEsol+U single point, 2 runs (21 atoms, 24 k-points, spin-polarised, light settings): 34 to 48 s each on 4 vCPUs (Intel Xeon).", "Our DFT code, PBEsol+U search for the lowest filling of the orbitals, 2 runs (21 atoms, 12 k-points, spin-polarised, light settings): 32 to 90 s each on 4 vCPUs (Intel Xeon).", "Our DFT code, PBEsol+U relaxation (21 atoms, 45 k-points, spin-polarised, 13 steps): 3.8 min on 16 vCPUs (Intel Xeon).", "Our DFT code, PBEsol+U single point with band energies, 3 runs (21 atoms, 140 k-points, spin-polarised): from 61 s (bands at 15 k-points) to 90 s (bands at 152 k-points) on 16 vCPUs (Intel Xeon), summing to 3.8 min.", "Our DFT code, PBEsol+U DFPT permittivity and Born charges with their ground state (21 atoms, 45 k-points, spin-polarised): 4.4 min on 16 vCPUs (Intel Xeon).", "phonopy, phonon spectrum and thermal properties from given force constants (21 atoms): 10 s on 4 vCPUs (AMD EPYC).", "phonopy, phonon density of states from given force constants (21 atoms): 4 s on 4 vCPUs (AMD EPYC).", "phonopy, phonon dispersion from given force constants (21 atoms): 2 s on 4 vCPUs (AMD EPYC).", "Together these used 149 vCPU-hours."]}}